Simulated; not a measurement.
{"formula": "ZnCr2O4", "space_group": "Fd-3m", "property": "an insulator's band gap by Slater's half-occupation idea, a semilocal stand-in for GW", "method": {"name": "the DFT-1/2 method, starting from the crystal as relaxed in r²SCAN+U (U = 1 eV on Cr)", "program": "VASP 6.6.1; Quantum ESPRESSO 7.5 for the free atoms' tabulated potentials", "run_in": "PBEsol-1/2", "in_general": "Ferreira, Marques and Teles's method (2008) adds to PBEsol the change in an atom's potential on losing half an electron, cut off to give the widest gap. It is self-consistent, without spin–orbit coupling. Quantum ESPRESSO's atomic code gives that change in the potential, and VASP the levels. Our own scripts trim the change, add it to the PAW data, choose the shells and radii, and find the band edges.", "caveats": ["Its base functional and its rule for d shells were kept here partly because the alternatives overshot measured gaps further, and this crystal may have been among those compared."]}, "caution": "Some of these results are doubtful; see the notes after them.", "structure": {"origin_choice": 2, "cell": {"a": 8.33}, "sites": [["Zn", "8a", 0.125, 0.125, 0.125], ["Cr", "16d", 0.5, 0.5, 0.5], ["O", "32e", 0.2611, 0.2611, 0.2611]], "relaxed_in": "r²SCAN+U (U = 1 eV on Cr)", "starting_structure": "a measured one from the Crystallography Open Database"}, "values": {"band_gap_in_PBEsol-1/2_in_eV": 1.96, "excess_of_the_least_direct_gap_over_the_band_gap_in_PBEsol-1/2_in_eV": 0.02}, "notes_on_the_results": {"notes": ["Band gap in PBEsol-1/2, by VASP, on the structure and in the magnetic order that r²SCAN+U gave: 1.96 eV, indirect. The least direct gap is 1.97 eV. That is in the zone of the magnetic cell, which is twice as large as the crystal's primitive cell and folds its bands.", "In plain PBEsol, the valence top's projection on the atoms' orbitals is 79% Cr d and 19% O p. O 2p came to hold a quarter of it once another shell had been corrected. Half an electron was taken from each of Cr 3d and O 2p.", "The radii were scanned on a coarser k-mesh, where plain PBEsol gives a gap of 1.47 eV. With Cr 3d's potential cut off at 1.53, 1.79 and 2.10 Å, the gap is 1.94, 1.96 and 1.95 eV, against 1.77 without it, so 1.82 Å was taken, at the peak of a curve through those. With O 2p's potential cut off at 0.98, 1.15 and 1.34 Å, the gap is 1.92, 1.96 and 1.91 eV, against 1.57 without it, so 1.14 Å was taken, at the peak of a curve through those.", "With the correction, the projection is 84% Cr d and 14% O p at the valence top, and 83% Cr d and 10% O p at the conduction bottom. Both edges have much Cr d in them. The correction lowers all of a shell's orbitals alike, so the method is unreliable for such a gap.", "The method is poor for magnets. In our tests the gaps of Fe₂O₃, MnO and NiO lay 0.6, 1.6 and 3.3 eV under the measured ones, Cr₂O₃'s wasn't widened, and CoO's and EuO's stayed closed. Both spins have the same correction here, but Doumont, Tran and Blaha (2019) did little better on the first five with one that depends on the spin.", "Band gap in r²SCAN+U itself, by our DFT code in the ground state: 3.09 eV, direct.", "Moments within atomic spheres in PBEsol-1/2: Cr 2.40 μB (r²SCAN+U has 2.43)."], "on_the_method": {"caveats": ["With the correction, the projection is 84% Cr d and 14% O p at the valence top, and 83% Cr d and 10% O p at the conduction bottom. Both edges have much Cr d in them. The correction lowers all of a shell's orbitals alike, so the method is unreliable for such a gap.", "The method is poor for magnets. In our tests the gaps of Fe₂O₃, MnO and NiO lay 0.6, 1.6 and 3.3 eV under the measured ones, Cr₂O₃'s wasn't widened, and CoO's and EuO's stayed closed. Both spins have the same correction here, but Doumont, Tran and Blaha (2019) did little better on the first five with one that depends on the spin."]}}, "run_times": {"this_calculation": ["VASP, PBEsol-1/2 ground state and band-edge search, with the coarser runs that choose the correction (28 atoms, 36 k-points, spin-polarised): 1.8 h on 16 vCPUs (AMD EPYC)."]}}